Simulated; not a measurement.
{"formula": "Y2WO6", "space_group": "P2_12_12_1", "property": "point defect", "of": {"defect": "Y on W's site"}, "method": {"name": "r²SCAN supercell at one k-point, searched from several starting structures in PBEsol, corrected for its size, and set against HSE06's band edges", "program": "VASP 6.6.1, with our DFT code for the band edges and the permittivity, and pydefect 0.10.1 for the correction"}, "notes": ["Charges from +3 to −3 were calculated, in a supercell of 72 atoms whose images lie 10.4 Å apart. There, at one mean-value k-point, away from Γ, VASP relaxed 30 defect structures with PBEsol, and then, with r²SCAN, the best at each charge that the defect held. A relaxation stops, often at its first step in the second functional, once it is predicted to gain under 4 meV more in the first or 8 meV in the second, and that gain is counted. One that runs out of steps may have up to 50 meV left. The size correction (after Kumagai and Oba) uses a static permittivity of 16.9 to 19.6 by axis.", "The band edges are HSE06's, by our DFT code, 5.0 eV apart. Aligned by the mean electrostatic potential, HSE06's valence-band top lies 0.74 eV below r²SCAN's, and its conduction-band bottom 0.44 eV above r²SCAN's, whose gap is 3.81 eV with the supercell's settings. These values leave out spin–orbit coupling, which narrows the ground state's gap by 0.08 eV. Unless it is said below, a deep level stays put while those edges move, so its depth changes by that edge's shift.", "This Y has no valence electron left to give once the defect's charge is −3, so at −1 the further holes are on the host's atoms. Only the nearest neighbours are listed, so longer bonds may be left out.", "The remaining notes are on the crystal's structure and ground state.", "A real form can lie above another if it is made at high pressure or temperature. DFT can also misrank two forms, as r²SCAN puts rutile above anatase, and hcp Co above bcc.", "In a wide-gap oxide of Ti, V, Nb, Ta, Mo or W, the gap in r²SCAN is typically 0 to 15% below the measured edge of absorption, by our tests."], "caution": "Some of these results are doubtful; see the notes after them.", "structure": {"cell": {"a": 5.22, "b": 9.049, "c": 9.905}, "sites": [["Y", "4a", 0.0196, 0.103, 0.4656], ["Y", "4a", 0.0369, 0.2195, 0.8719], ["W", "4a", 0.0392, 0.495, 0.3471], ["O", "4a", 0.0827, 0.8439, 0.0307], ["O", "4a", 0.1749, 0.9528, 0.2965], ["O", "4a", 0.1831, 0.6374, 0.8194], ["O", "4a", 0.1932, 0.6392, 0.2365], ["O", "4a", 0.2307, 0.1129, 0.0679], ["O", "4a", 0.2525, 0.4102, 0.9936]], "relaxed_in": "r²SCAN", "starting_structure": "a measured one from the Crystallography Open Database"}, "values": {"stable_charges": null, "transition_levels": null}, "ground_state": {"method": "r²SCAN", "program": "our DFT code", "energy_above_hull_meV_per_atom": 16, "magnetic_order": "none"}, "notes_on_the_results": {"notes": ["The defect's levels aren't settled, since at a charge of +1 a run didn't finish or didn't settle.", "The study goes on without counting those runs of the defect, so none of the numbers below is settled. As the Fermi level rises through the gap, the defect's charge goes from 0 to −1, then −2, then −3. (0/−1) isn't settled: at a charge of 0, its hole might trap itself in so polar a crystal, and no distortion that would trap it was calculated. (−1/−2) isn't settled: it comes out 1.95 eV above the valence-band top and 3.04 eV below the conduction-band bottom, but would move towards the trapped hole's level by as much as that one is too deep. The crossing (−1/−3) doesn't depend on that, and lies 2.09 eV above the valence-band top. (−2/−3) lies 2.23 eV above the valence-band top and 2.75 eV below the conduction-band bottom: its hole traps itself on a single O (one with 3 Y neighbours). That comes from the closed shell's own orbital, counted from the band edge, which avoids the self-interaction that spreads such a carrier. This level moves with that edge, so HSE06's shift is no part of its depth. It isn't known whether the defect can turn positive.", "At a charge of −3, it has 6 O at 2.13 to 2.27 Å, where W had 6 O at 1.85 to 2.01 Å. At a charge of −1, it has 5 O at 2.12 to 2.25 Å, where W had 6 O at 1.85 to 2.01 Å (of which 1 O is now 2.81 Å away), and one O atom has moved 1.0 Å away from the defect's site, and two O have formed a bond of 1.51 Å. At a charge of −2 the defect has the trapped hole. 71% of its orbital is on one O. The O's 3 bonds to Y, of 2.16 to 2.20 Å, lengthen by between 0.11 and 0.18 Å.", "Formation energy, not settled: 3.41 eV with the Fermi level in mid-gap (6.58 eV or less at the valence-band top and −4.07 eV at the conduction-band bottom), under the conditions of growth that favour the defect most, with chemical potentials, counted from the elements at 0 K, of −8.14 eV for Y and −6.86 eV for W, in equilibrium with O₂ gas at 1000 K and 1 bar and solid Y₆WO₁₂ from the Materials Project. Under the conditions that favour it least, it costs 4.11 eV more. Where the energy is below zero, the defect would form until it had moved the Fermi level.", "At a charge of −2 the defect can capture an electron from the conduction-band bottom, which frees 2.75 eV. Its luminescence isn't settled, since its levels aren't, so these numbers are only for information. The atoms then move, by 3.3 amu^½ Å in mass-weighted distance, and give 1.11 eV to phonons, so the emission peaks at 1.64 eV. Of that relaxation, 0.37 eV is the correction for the cell's size, mostly for the ions' polarisation beyond it. The motion and its forces are only those within the cell. By the forces that set off that motion, the phonons' mean energy is 45 meV, and so the Huang–Rhys factor is 25. That makes the band 0.53 eV wide at half its height in the cold, and 0.63 eV at 300 K. The two states' parabolas cross 0.61 eV up, which is the classical barrier to capture without light. Any error in HSE06's gap passes into these energies.", "At a charge of +1 at least one starting structure didn't settle, or rearranged the whole cell, and is left out.", "These further numbers aren't settled. States at a charge of +3, +2 and 0 aren't counted, since this method can't put a further, loosely held hole on the same footing as the trapped first one. If they are counted, then by r²SCAN's own states, at +3, +2, +1, 0, −1, −2 and −3, without the trapped one, (+3/+2) lies 0.88 eV above the valence-band top, the metastable (0/−1) lies 1.27 eV above the valence-band top and (+2/−1) lies 1.43 eV above the valence-band top.", "The remaining notes are on the crystal's structure and ground state.", "The crystal lies 16 meV per atom above another structure of this formula, one from the Materials Project in space group P2/c."], "on_the_method": {"known_error": "This sort of defect wasn't checked systematically, but donors' levels deeper than 0.1 eV were 0.4 eV from measured ones on average, and anion vacancies' 0.6 eV; formation energies were 0.5 eV off for Schottky and Frenkel pairs, nearly all in halides, and a like calculation of neutral oxygen vacancies was 0.8 eV off."}}, "run_times": {"this_property": ["Our DFT code, r²SCAN single point (36 atoms, 24 k-points): 27 s on 4 vCPUs (AMD EPYC).", "Our DFT code, HSE06 single point with band energies (36 atoms, 12 k-points, bands at 3 k-points): 3.7 min on 16 vCPUs (AMD EPYC).", "Our DFT code, r²SCAN single point with band energies (36 atoms, 54 k-points, bands at 4 k-points): 15 s on 16 vCPUs (AMD EPYC).", "Our DFT code, r²SCAN DFPT Γ-point phonons, permittivity and Born charges with their ground state (36 atoms, 24 k-points, further k-points of its own for the field's response): 2.8 min on 16 vCPUs (AMD EPYC).", "pydefect, finite-size charge corrections, 42 runs: 2 to 4 s each on 4 vCPUs, summing to 96 s.", "Its runs, timed or not, include those on the perfect crystal, and any on an element, but not those behind its hull of competing phases."]}}